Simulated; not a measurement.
{"series": "on amorphous SiO₂ with 4.1 OH per nm²: Hf(NEtMe)₄ loses one NEtMe after another, the first as it arrives from the gas", "what_changes": "the number of ligands already lost", "about": "These values are gathered from the members' own records, and the series may have further members that aren't given here. A pair of members is compared in the methods that have both. The methods disagree on it if two put it in opposite orders, each by more than any stated margin, and it's otherwise too close to tell if one is within that margin. Signs are counted likewise. A percentage is null where the mean size is within the margin. Agreement between methods doesn't show that they're right.", "quantities": [{"quantity": "the barrier from the lowest earlier minimum on the surface to the saddle, in eV", "methods_and_checks": ["Plane-wave PAW DFT on slabs in the DFT code, with no zero-point terms. A learned potential proposed the structures, r²SCAN+rVV10 converged them, and any other method is a single point on those. This sort of step missed our check against measurements. Against 4 measured apparent activation energies, of silanes with silica's OH and of water with Al–CH₃, with zero-point terms added, r²SCAN+rVV10 was off by 0.27 eV on average (31% of their mean size), and too low in 2. On the same structures the error was 0.26 eV (30%) in HSE06-D3(BJ), 0.28 eV (33%) in rev-vdW-DF2, 0.48 eV (56%) in RPBE. Of 5 differences over 0.3 eV between those cases, r²SCAN+rVV10 had the right sign in 3, and was off by 0.45 eV (55%) on average. One reference was measured in supercritical CO₂, and one is our slope through two measured rates. No barrier of a metal precursor, or on a nitride, was checked. As a rough test of energies, one molecule's ligand exchanges in r²SCAN+rVV10 released this share of a whole cycle's measured heat, which includes the film's condensation: 72% for Al₂O₃. RPBE has no dispersion term, so can put a state that dispersion binds, as it does a large adsorbed molecule, far too high. The methods' agreement is therefore also counted without it."], "members": [{"member": "0", "note": "Its own record lists a doubt. Its largest rise ends at a product far above its lowest. It lies at whichever site of one amorphous patch its own search chose, so a difference from another member can be that of their sites.", "r²SCAN+rVV10": 0.04, "HSE06-D3(BJ)": 0.06, "rev-vdW-DF2": 0.03, "RPBE": 0.08, "ωB97M-V": 0.11}, {"member": "1", "note": "Its own record lists a doubt. Its step draws two distant sites together, and its energies may be far lower at a closer pair. Its first exchange was kept to paired silanols, and so may be at another site than that exchange's own record has. It lies at whichever site of one amorphous patch its own search chose, so a difference from another member can be that of their sites.", "r²SCAN+rVV10": 0.16, "HSE06-D3(BJ)": 0.15, "rev-vdW-DF2": 0.1, "RPBE": 0.16, "ωB97M-V": 0.26}, {"member": "2", "note": "No saddle was found, and the barrier is unknown."}], "agreement": {"margin": 0.03, "all methods but RPBE": {"on_each_member's_sign": {"agree": 1, "disagree": 0, "too_close_to_tell": 1}, "on_each_pair's_order": {"agree": 1, "disagree": 0}}, "all methods": {"on_each_member's_sign": {"agree": 1, "disagree": 0, "too_close_to_tell": 1}, "on_each_pair's_order": {"agree": 1, "disagree": 0}}, "HSE06-D3(BJ) against r²SCAN+rVV10": {"on_each_member's_sign": {"agree": 2, "disagree": 0}, "on_each_pair's_order": {"agree": 1, "disagree": 0}, "mean_difference": 0.005, "mean_absolute_difference_as_percent_of_the_mean_size": 15.0, "mean_absolute_difference_in_changes_between_members_as_percent_of_their_mean_size": 25.0}, "rev-vdW-DF2 against r²SCAN+rVV10": {"on_each_member's_sign": {"agree": 1, "disagree": 0, "too_close_to_tell": 1}, "on_each_pair's_order": {"agree": 1, "disagree": 0}, "mean_difference": -0.035, "mean_absolute_difference_as_percent_of_the_mean_size": 35.0, "mean_absolute_difference_in_changes_between_members_as_percent_of_their_mean_size": 41.7}, "ωB97M-V against r²SCAN+rVV10": {"on_each_member's_sign": {"agree": 2, "disagree": 0}, "on_each_pair's_order": {"agree": 1, "disagree": 0}, "mean_difference": 0.085, "mean_absolute_difference_as_percent_of_the_mean_size": 85.0, "mean_absolute_difference_in_changes_between_members_as_percent_of_their_mean_size": 25.0}, "RPBE against r²SCAN+rVV10": {"on_each_member's_sign": {"agree": 2, "disagree": 0}, "on_each_pair's_order": {"agree": 1, "disagree": 0}, "mean_difference": 0.02, "mean_absolute_difference_as_percent_of_the_mean_size": 20.0, "mean_absolute_difference_in_changes_between_members_as_percent_of_their_mean_size": 33.3}}}, {"quantity": "the largest rise on the whole way from the reactants to the products, any desorption included, in eV", "methods_and_checks": ["Plane-wave PAW DFT on slabs in the DFT code, with no zero-point terms. A learned potential proposed the structures, r²SCAN+rVV10 converged them, and any other method is a single point on those. This sort of step missed our check against measurements. Against 4 measured apparent activation energies, of silanes with silica's OH and of water with Al–CH₃, with zero-point terms added, r²SCAN+rVV10 was off by 0.27 eV on average (31% of their mean size), and too low in 2. On the same structures the error was 0.26 eV (30%) in HSE06-D3(BJ), 0.28 eV (33%) in rev-vdW-DF2, 0.48 eV (56%) in RPBE. Of 5 differences over 0.3 eV between those cases, r²SCAN+rVV10 had the right sign in 3, and was off by 0.45 eV (55%) on average. One reference was measured in supercritical CO₂, and one is our slope through two measured rates. No barrier of a metal precursor, or on a nitride, was checked. As a rough test of energies, one molecule's ligand exchanges in r²SCAN+rVV10 released this share of a whole cycle's measured heat, which includes the film's condensation: 72% for Al₂O₃. RPBE has no dispersion term, so can put a state that dispersion binds, as it does a large adsorbed molecule, far too high. The methods' agreement is therefore also counted without it."], "members": [{"member": "0", "note": "Its own record lists a doubt. Its largest rise ends at a product far above its lowest. It lies at whichever site of one amorphous patch its own search chose, so a difference from another member can be that of their sites.", "r²SCAN+rVV10": 0.37, "HSE06-D3(BJ)": 0.28, "rev-vdW-DF2": 0.26, "RPBE": 0.94, "ωB97M-V": 0.42}, {"member": "1", "note": "Its own record lists a doubt. Its step draws two distant sites together, and its energies may be far lower at a closer pair. Its first exchange was kept to paired silanols, and so may be at another site than that exchange's own record has. It lies at whichever site of one amorphous patch its own search chose, so a difference from another member can be that of their sites.", "r²SCAN+rVV10": 0.62, "HSE06-D3(BJ)": 0.53, "rev-vdW-DF2": 0.53, "RPBE": 0.16, "ωB97M-V": 0.69}, {"member": "2", "note": "No saddle was found, and the barrier is unknown."}], "agreement": {"margin": 0.03, "all methods but RPBE": {"on_each_member's_sign": {"agree": 2, "disagree": 0}, "on_each_pair's_order": {"agree": 1, "disagree": 0}}, "all methods": {"on_each_member's_sign": {"agree": 2, "disagree": 0}, "on_each_pair's_order": {"agree": 0, "disagree": 1}}, "HSE06-D3(BJ) against r²SCAN+rVV10": {"on_each_member's_sign": {"agree": 2, "disagree": 0}, "on_each_pair's_order": {"agree": 1, "disagree": 0}, "mean_difference": -0.09, "mean_absolute_difference_as_percent_of_the_mean_size": 18.2, "mean_absolute_difference_in_changes_between_members_as_percent_of_their_mean_size": 0.0}, "rev-vdW-DF2 against r²SCAN+rVV10": {"on_each_member's_sign": {"agree": 2, "disagree": 0}, "on_each_pair's_order": {"agree": 1, "disagree": 0}, "mean_difference": -0.1, "mean_absolute_difference_as_percent_of_the_mean_size": 20.2, "mean_absolute_difference_in_changes_between_members_as_percent_of_their_mean_size": 8.0}, "ωB97M-V against r²SCAN+rVV10": {"on_each_member's_sign": {"agree": 2, "disagree": 0}, "on_each_pair's_order": {"agree": 1, "disagree": 0}, "mean_difference": 0.06, "mean_absolute_difference_as_percent_of_the_mean_size": 12.1, "mean_absolute_difference_in_changes_between_members_as_percent_of_their_mean_size": 8.0}, "RPBE against r²SCAN+rVV10": {"on_each_member's_sign": {"agree": 2, "disagree": 0}, "on_each_pair's_order": {"agree": 0, "disagree": 1}, "mean_difference": 0.055, "mean_absolute_difference_as_percent_of_the_mean_size": 104.0, "mean_absolute_difference_in_changes_between_members_as_percent_of_their_mean_size": 412.0}}}, {"quantity": "the reaction energy, in eV", "methods_and_checks": ["Plane-wave PAW DFT on slabs in the DFT code, with no zero-point terms. A learned potential proposed the structures, r²SCAN+rVV10 converged them, and any other method is a single point on those. This sort of step missed our check against measurements. Against 4 measured apparent activation energies, of silanes with silica's OH and of water with Al–CH₃, with zero-point terms added, r²SCAN+rVV10 was off by 0.27 eV on average (31% of their mean size), and too low in 2. On the same structures the error was 0.26 eV (30%) in HSE06-D3(BJ), 0.28 eV (33%) in rev-vdW-DF2, 0.48 eV (56%) in RPBE. Of 5 differences over 0.3 eV between those cases, r²SCAN+rVV10 had the right sign in 3, and was off by 0.45 eV (55%) on average. One reference was measured in supercritical CO₂, and one is our slope through two measured rates. No barrier of a metal precursor, or on a nitride, was checked. As a rough test of energies, one molecule's ligand exchanges in r²SCAN+rVV10 released this share of a whole cycle's measured heat, which includes the film's condensation: 72% for Al₂O₃. RPBE has no dispersion term, so can put a state that dispersion binds, as it does a large adsorbed molecule, far too high. The methods' agreement is therefore also counted without it."], "members": [{"member": "0", "note": "Its own record lists a doubt. Its largest rise ends at a product far above its lowest. It lies at whichever site of one amorphous patch its own search chose, so a difference from another member can be that of their sites.", "r²SCAN+rVV10": -2.06, "HSE06-D3(BJ)": -2.18, "rev-vdW-DF2": -1.96, "RPBE": -1.17, "ωB97M-V": -2.05}, {"member": "1", "note": "Its own record lists a doubt. Its step draws two distant sites together, and its energies may be far lower at a closer pair. Its first exchange was kept to paired silanols, and so may be at another site than that exchange's own record has. It lies at whichever site of one amorphous patch its own search chose, so a difference from another member can be that of their sites.", "r²SCAN+rVV10": -0.06, "HSE06-D3(BJ)": -0.1, "rev-vdW-DF2": -0.12, "RPBE": -0.84, "ωB97M-V": -0.07}, {"member": "2", "note": "Its own record lists a doubt. Its step draws two distant sites together, and its energies may be far lower at a closer pair. Its first exchange was kept to paired silanols, and so may be at another site than that exchange's own record has. It lies at whichever site of one amorphous patch its own search chose, so a difference from another member can be that of their sites.", "r²SCAN+rVV10": 0.13, "HSE06-D3(BJ)": 0.25, "rev-vdW-DF2": 0.14, "RPBE": -0.63, "ωB97M-V": 0.11}], "agreement": {"margin": 0.03, "all methods but RPBE": {"on_each_member's_sign": {"agree": 3, "disagree": 0}, "on_each_pair's_order": {"agree": 3, "disagree": 0}}, "all methods": {"on_each_member's_sign": {"agree": 2, "disagree": 1}, "on_each_pair's_order": {"agree": 3, "disagree": 0}}, "HSE06-D3(BJ) against r²SCAN+rVV10": {"on_each_member's_sign": {"agree": 3, "disagree": 0}, "on_each_pair's_order": {"agree": 3, "disagree": 0}, "mean_difference": -0.0133, "mean_absolute_difference_as_percent_of_the_mean_size": 12.4, "mean_absolute_difference_in_changes_between_members_as_percent_of_their_mean_size": 11.0}, "rev-vdW-DF2 against r²SCAN+rVV10": {"on_each_member's_sign": {"agree": 3, "disagree": 0}, "on_each_pair's_order": {"agree": 3, "disagree": 0}, "mean_difference": 0.0167, "mean_absolute_difference_as_percent_of_the_mean_size": 7.6, "mean_absolute_difference_in_changes_between_members_as_percent_of_their_mean_size": 7.3}, "ωB97M-V against r²SCAN+rVV10": {"on_each_member's_sign": {"agree": 3, "disagree": 0}, "on_each_pair's_order": {"agree": 3, "disagree": 0}, "mean_difference": -0.00667, "mean_absolute_difference_as_percent_of_the_mean_size": 1.8, "mean_absolute_difference_in_changes_between_members_as_percent_of_their_mean_size": 1.4}, "RPBE against r²SCAN+rVV10": {"on_each_member's_sign": {"agree": 2, "disagree": 1}, "on_each_pair's_order": {"agree": 3, "disagree": 0}, "mean_difference": -0.217, "mean_absolute_difference_as_percent_of_the_mean_size": 108.0, "mean_absolute_difference_in_changes_between_members_as_percent_of_their_mean_size": 76.3}}}]}